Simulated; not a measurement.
{"formula": "ZrPd7", "space_group": "I4/mmm", "property": "relaxed structure and formation energy", "method": {"name": "r²SCAN", "program": "dft", "known_error": "On alloys and other crystals with few anions or none in our tests, it missed measured formation enthalpies by 0.05 eV per atom and volumes by 1.5% on average. Its competing phases and elements may have used any of our builds. Put on one zero, their energies agreed within 0.13 meV per atom in nine of ten, but about one magnetic run in fifty ended in another state."}, "notes": ["A learned potential took the relaxation's first steps, and DFT finished it. No distortion of lower symmetry was looked for, except any that an order of spins or orbitals brings, so the crystal may be unstable against one.", "The hull is built from a list of measured and predicted phases of these elements, in the same method. Most of those were relaxed by a learned potential and then loosely by DFT, which in a few left the potential's cell as it was.", "In our tests the cohesive energies of 22 transition metals missed by 0.4 eV per atom on average, and a compound carries its elements' errors in proportion.", "The states at the Fermi level are averaged over about 0.1 eV.", "A label such as Pd1 counts that element's sites, in the structure's order.", "The formation energy is relative to ω-Zr (lower in r²SCAN than its usual form) and fcc Pd (ferromagnetic in r²SCAN, unlike the real metal; the moments lower that metal by about 10 meV per Pd atom).", "Our list of phases has no other structure of this formula, so none was compared."], "structure": {"cell": {"a": 3.962, "c": 15.797}, "sites": [["Zr", "2a", 0, 0, 0], ["Pd", "2b", 0, 0, 0.5], ["Pd", "4e", 0, 0, 0.2512], ["Pd", "8g", 0, 0.5, 0.1244]], "relaxed_in": "r²SCAN", "before_relaxation": {"source": "a calculated one from the Alexandria database", "space_group": "I4/mmm", "cell": {"a": 3.998, "c": 15.975}, "sites": [["Zr", "2a", 0, 0, 0], ["Pd", "2b", 0, 0, 0.5], ["Pd", "4e", 0, 0, 0.2514], ["Pd", "8g", 0, 0.5, 0.1244]]}}, "values": {"formation_energy_eV_per_atom": -0.472, "energy_above_hull_meV_per_atom": 12, "cohesive_energy_eV_per_atom": 4.77, "band_gap_eV": 0.0, "states_at_fermi_level_per_eV_per_atom": 0.7, "unenhanced_sommerfeld_coefficient_mJ_per_K2_per_mol_of_atoms": 1.64, "density_g_per_cm3": 11.2, "volume_Å3_per_atom": 15.5, "magnetic_order": "none", "dimensions_of_bonding": 3, "is_polar": false, "nearest_neighbours_Å": {"Pd–Pd": 2.79, "Zr–Pd": 2.79}, "neighbours": {"Zr": "12 Pd (8 at 2.79 and 4 at 2.80 Å) [cuboctahedron]", "Pd1": "8 Pd at 2.79 Å and 4 Zr at 2.80 Å [cuboctahedron]", "Pd2": "12 Pd (4 at 2.79, 4 at 2.80 and 4 at 2.82 Å) [cuboctahedron]", "Pd3": "2 Zr at 2.79 Å and 10 Pd (4 at 2.79, 4 at 2.80 and 2 at 2.82 Å) [cuboctahedron]"}, "shortest_distances_of_other_pairs_Å": {"Zr–Zr": 3.96}, "lowest_mixture_of_other_formulas": [{"formula": "ZrPd8", "space_group": "I4/mmm", "share_of_atoms": 0.75, "formation_energy_eV_per_atom": -0.439, "structure_is_by_analogy": true}, {"formula": "ZrPd5", "space_group": "Cmmm", "share_of_atoms": 0.25, "formation_energy_eV_per_atom": -0.617, "structure_is_by_analogy": true}], "energy_above_that_mixture_meV_per_atom": 12}, "notes_on_the_results": {"notes": ["The relaxed crystal is itself among the listed phases, one from Alexandria.", "No lower state came from starting with parallel or opposed spins."]}, "run_times": {"relaxation_and_ground_state": ["The learned potential PET-MAD, first guess at the structure, which DFT may not use (8 atoms): 8 s on 4 vCPUs (AMD EPYC).", "r²SCAN single point, 10 runs (8 atoms): from 6 s (243 k-points, light settings) to 14 s (800 k-points) on 4 vCPUs (AMD EPYC), summing to 1.7 min.", "r²SCAN single point, 4 runs (16 atoms, spin-polarised, light settings): from 9 s (196 k-points) to 22 s (288 k-points) on 16 vCPUs (AMD EPYC), summing to 61 s.", "r²SCAN relaxation (8 atoms, 400 k-points, 7 steps): 21 s on 4 vCPUs (AMD EPYC).", "r²SCAN single point with band energies (8 atoms, 400 k-points, bands at 172 k-points): 21 s on 4 vCPUs (AMD EPYC).", "Together these used 26 vCPU-minutes."]}}